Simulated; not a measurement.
{"formula": "ZnCr2O6", "space_group": "C2/m", "property": "band gap and magnetic moments under pressure", "method": {"name": "r²SCAN+U (U = 1 eV on Cr), from cells of slightly less and more volume with the shape and atoms relaxed, at 0 K", "program": "dft", "known_error": "In our tests of r²SCAN on nine mostly stiff crystals without moments, the gap's dE/d ln V was on average 1.0 eV from the measured one and its dE/dP 7 meV per GPa, though a soft crystal's error per GPa can be many times that, and those tests say nothing of a magnet's slopes."}, "notes": ["The remaining notes are on the crystal's structure and ground state.", "r²SCAN+U can choose the wrong magnetic order, or give one to a crystal that really has none."], "caution": "Some of these results are doubtful; see the notes after them.", "structure": {"cell": {"a": 9.72, "b": 3.531, "c": 6.616, "beta": 101.97}, "sites": [["Zn", "2a", 0, 0, 0], ["Cr", "4i", 0.2409, 0, 0.679], ["O", "4i", 0.093, 0, 0.7484], ["O", "4i", 0.227, 0, 0.3866], ["O", "4i", 0.3802, 0, 0.8833]], "relaxed_in": "r²SCAN+U (U = 1 eV on Cr)", "starting_structure": "a calculated one from the Alexandria database"}, "values": {"gap_slope_with_pressure_meV_per_GPa": -3.6, "gap_slope_with_log_volume_eV": 0.15, "least_direct_gap_slope_with_log_volume_eV": 1.47, "log_moment_slope_with_log_volume": 0.1, "hydrostatic_bulk_modulus_GPa": 41.6}, "ground_state": {"method": "r²SCAN+U", "program": "dft", "energy_above_hull_meV_per_atom": 122, "band_gap_eV": 0.79, "magnetic_order": "antiferromagnetic"}, "notes_on_the_results": {"notes": ["With 2% less and more volume (steps of 0.02 in ln V), and the shape and atoms relaxed, in the same magnetic order, the pressure changes by +0.92 and −0.74 GPa, which is a bulk modulus of 41.6 GPa. Each 1% of volume changes a by 0.61%, b by −0.04% and c by 0.35%, and the angles too.", "The r²SCAN+U gap changes by −3 meV when squeezed and by +3 meV when stretched, so dE/d ln V is 0.15 eV and dE/dP is −3.6 meV per GPa.", "The least direct gap changes by −28 meV when squeezed and by +30 meV when stretched, so its dE/d ln V is 1.47 eV and its dE/dP is −35.4 meV per GPa.", "The integral of the spin density's size, which is 0.31 μB per atom, changes by −0.23% when squeezed and by +0.19% when stretched, so d ln m/d ln V is 0.10.", "A slope of under 1 eV in the volume is within the method's error, so even its sign is unsure.", "The remaining notes are on the crystal's structure and ground state.", "In our tests on oxides of tetravalent or pentavalent Cr, so narrow a gap in r²SCAN with a U was typically a quarter of HSE06's. So it may be several times too narrow, though the only one that we could set against measurement was too wide."]}, "run_times": {"this_property": ["r²SCAN+U relaxation in a fixed cell, 7 runs (18 atoms, 192 k-points, spin-polarised): from 29 s (4 steps) to 59 s (7 steps) on 16 vCPUs (AMD EPYC), summing to 4.8 min.", "r²SCAN+U single point with band energies, 3 runs (18 atoms, 192 k-points, spin-polarised): from 19 s (bands at 37 k-points) to 20 s (bands at 63 k-points) on 16 vCPUs (AMD EPYC), summing to 58 s.", "Together these used 93 vCPU-minutes."]}}